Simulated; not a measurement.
{"formula": "C9H10ClF2NPd", "space_group": "P-1", "property": "effective masses", "method": {"name": "r²SCAN+rVV10 without spin–orbit coupling or phonons, as the bare bands' conductivity masses, averaged over each edge's carriers at 300 K", "program": "The DFT code and BoltzTraP2 26.3.1"}, "notes": ["A carrier's mass is the harmonic mean over directions.", "The distance to the next band is the least at one k-point, among the states within 0.1 eV of the edge.", "A density-of-states mass gives the effective density of states at 300 K, and can lie under the conductivity mass where a band isn't parabolic.", "Values are capped at 50 mₑ. A heavier mass is only rough, and the interpolation's noise can make it far too light.", "Coordinates of k are in the reciprocal axes of the conventional cell.", "The remaining notes are on the crystal's structure and ground state.", "In a crystal of molecules, the gap in r²SCAN+rVV10 was typically 35 to 45% narrower than by G₀W₀ in our tests."], "caution": "Some of these results are doubtful; see the notes after them.", "structure": {"cell": {"a": 7.337, "b": 8.33, "c": 8.917, "alpha": 80.07, "beta": 65.95, "gamma": 72.99}, "sites": [["N", "2i", 0.1545, 0.2137, 0.2306], ["H", "2i", -0.0005, 0.3323, 0.4561], ["H", "2i", 0.041, 0.5836, 0.849], ["H", "2i", 0.0472, 0.1097, 0.4746], ["H", "2i", 0.1496, 0.7669, 0.5956], ["H", "2i", 0.1386, 0.4731, 0.2042], ["H", "2i", 0.2232, 0.3745, 0.0165], ["H", "2i", 0.313, 0.6344, 0.2014], ["H", "2i", 0.3374, 0.0289, 0.6459], ["H", "2i", 0.3757, 0.2382, 0.3174], ["H", "2i", 0.4686, 0.2044, 0.1059], ["Pd", "2i", 0.1306, 0.024, 0.1206], ["C", "2i", 0.0029, 0.2223, 0.4025], ["C", "2i", 0.1169, 0.38, 0.1444], ["C", "2i", 0.3324, 0.8868, 0.2127], ["C", "2i", 0.3685, 0.1669, 0.2284], ["C", "2i", 0.3699, 0.2725, 0.6566], ["C", "2i", 0.3838, 0.712, 0.2354], ["C", "2i", 0.4192, 0.099, 0.6773], ["C", "2i", 0.4301, 0.9808, 0.2589], ["C", "2i", 0.4688, 0.3657, 0.6984], ["Cl", "2i", 0.1162, 0.8013, 0.0003], ["F", "2i", 0.2253, 0.3538, 0.5947], ["F", "2i", 0.4176, 0.5347, 0.6755]], "relaxed_in": "r²SCAN+rVV10", "starting_structure": "a measured one from the Crystallography Open Database"}, "values": {"electron_mass_mₑ": 9.2, "electron_masses_by_direction_mₑ": {"at 7° from the normal to the ac plane": 4.3, "at 13° from a": 12, "at 12° from the normal to the ab plane": "over 50"}, "electron_density_of_states_mass_mₑ": 11, "effective_density_of_conduction_states_at_300_K_per_cm3": 9.4e+20, "conduction_bottom_at": "near k = (0.32, 0.19, 0.22)", "distance_to_the_next_conduction_band_eV": 0.0, "hole_mass_mₑ": 20, "hole_masses_by_direction_mₑ": {"at 24° from a": 9.8, "at 20° from [11−1]": 37, "at 23° from [1−1−1]": "over 50"}, "hole_density_of_states_mass_mₑ": 15, "effective_density_of_valence_states_at_300_K_per_cm3": 1.4e+21, "valence_top_at": "zone-boundary point k = (0, 0.5, 0.5)", "distance_to_the_next_valence_band_eV": 0.01}, "ground_state": {"method": "r²SCAN+rVV10", "program": "dft", "energy_above_hull_meV_per_atom": 256, "magnetic_order": "none"}, "notes_on_the_results": {"notes": ["Electrons, whose edge lies at a point near k = (0.32, 0.19, 0.22): 4.34 mₑ at 7° from the normal to the ac plane, 11.7 at 13° from a and 89 at 12° from the normal to the ab plane, with a harmonic mean of 9.16. Their density-of-states mass, with all bands and valleys, is 11.2 mₑ. At the edge's own wavevector, the next band lies 0.15 eV higher. Among the states within 0.1 eV of the edge, that vertical distance falls to zero.", "Holes, whose edge lies at the zone-boundary point k = (0, 0.5, 0.5): 9.77 mₑ at 24° from a, 37.0 at 20° from [11−1] and 56 at 23° from [1−1−1], with a harmonic mean of 20.4. Their density-of-states mass, with all bands and valleys, is 14.7 mₑ. At the edge's own wavevector, the next band lies 0.06 eV lower. Among the states within 0.1 eV of the edge, that vertical distance falls to about 0.01 eV.", "HSE06 puts the conduction bottom near k = (0.26, 0.16, 0.3), so the electrons' masses may differ from these.", "HSE06 puts the valence top near k = (0.26, 0.16, 0.3), so the holes' masses may differ from these.", "The remaining notes are on the crystal's structure and ground state.", "Its volume ends 5% smaller than in the measured structure from which it began. The calculation leaves out thermal and zero-point expansion."], "on_the_method": {"known_error": "We have no test on crystals of molecules or on bands as narrow as its electrons' and holes', whose masses depend strongly on the functional, and whose real carriers often hop as small polarons."}}, "run_times": {"this_property": ["r²SCAN+rVV10 single point with band energies, 6 runs (48 atoms, 3×3×3 k-mesh): from 11 s (bands at 2 k-points) to 51 s (bands at 320 k-points) on 16 vCPUs (Intel Xeon), summing to 3.5 min.", "BoltzTraP2, band interpolation and Boltzmann transport (48 atoms, 7 bands, 390 irreducible k-points): 5 s on 4 vCPUs (AMD EPYC).", "Together these used 56 vCPU-minutes."]}}